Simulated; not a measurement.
{"formula": "Sc3S4", "space_group": "C2/m", "property": "Raman spectrum", "method": {"name": "harmonic modes at Γ, from force constants by perturbation theory in r²SCAN", "program": "The DFT code, with our own scripts for the modes and their symmetries", "known_error": "In our tests on 8 metals, half of 23 measured Raman lines were met within 2.1%, but three were 13 to 15% off."}, "notes": ["Only a few kinds of bond are examined in naming a mode's motion, so it may also stretch others.", "The lines' areas aren't calculated.", "The k-points can move a metal's low modes far: in our tests a denser mesh raised one by half in one metal, and made a large imaginary one real in another."], "caution": "Some of these results are doubtful; see the notes after them.", "structure": {"cell": {"a": 12.216, "b": 3.68, "c": 6.402, "beta": 101.36}, "sites": [["Sc", "2a", 0, 0, 0], ["Sc", "4i", 0.245, 0, 0.742], ["S", "4i", 0.1302, 0, 0.3652], ["S", "4i", 0.3754, 0, 0.1214]], "relaxed_in": "r²SCAN", "starting_structure": "a guess, made by putting other elements into another crystal's structure, and relaxing or resizing it with learned potentials"}, "values": {"lines_allowed_by_symmetry": 9, "strongest_line_cm-1": null, "strongest_line_percent_of_area": null, "strongest_line_efficiency_1e-9_per_cm_per_sr": null, "total_efficiency_1e-9_per_cm_per_sr": null, "lines": [{"frequency_cm-1": 146, "symmetry": "Ag", "kinetic_energy_and_motion": "Sc 67%, S 33%"}, {"frequency_cm-1": 149, "symmetry": "Bg", "kinetic_energy_and_motion": "Sc 59%, S 41%"}, {"frequency_cm-1": 189, "symmetry": "Ag", "kinetic_energy_and_motion": "S 66%, Sc 34%"}, {"frequency_cm-1": 242, "symmetry": "Bg", "kinetic_energy_and_motion": "S 76%, Sc 24%"}, {"frequency_cm-1": 258, "symmetry": "Ag", "kinetic_energy_and_motion": "S 60%, Sc 40%"}, {"frequency_cm-1": 284, "symmetry": "Bg", "kinetic_energy_and_motion": "S 83%, Sc 17%; stretches Sc–S"}, {"frequency_cm-1": 291, "symmetry": "Ag", "kinetic_energy_and_motion": "S 86%"}, {"frequency_cm-1": 312, "symmetry": "Ag", "kinetic_energy_and_motion": "S 56%, Sc 44%; stretches Sc–S"}, {"frequency_cm-1": 347, "symmetry": "Ag", "kinetic_energy_and_motion": "S 98%; stretches Sc–S"}], "optical_modes_by_where_symmetry_allows_them": {"Raman": "6Ag + 3Bg", "infrared": "3Au + 6Bu"}}, "ground_state": {"method": "r²SCAN", "program": "dft", "energy_above_hull_meV_per_atom": 0, "magnetic_order": "none"}, "notes_on_the_results": {"notes": ["In r²SCAN the crystal has no gap, so any laser would be in resonance.", "A separate calculation of its harmonic spectrum, by frozen waves, found no imaginary mode at its own wavevectors."]}, "run_times": {"this_property": ["r²SCAN DFPT Γ-point phonons with their ground state (7 atoms, 640 k-points): 4.2 min on 16 vCPUs (AMD EPYC)."]}}